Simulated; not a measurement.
{"formula": "La2ScAg", "space_group": "P4mm", "property": "magnetic ground state among collinear orders", "method": {"name": "r²SCAN", "program": "dft", "known_error": "On metals with no moment on V to Ni or in an f shell in our tests, it told rightly whether a magnet has a net moment or is an antiferromagnet in 4 of 7, gave moments to 7 of 18 that have no magnetic order, and made weak magnets' moments several times too large. Its competing phases and elements may have used any of our builds. Put on one zero, their energies agreed within 0.13 meV per atom in nine of ten, but about one magnetic run in fifty ended in another state."}, "notes": ["The moments are spins alone, and a site's is that within a sphere whose radius is about 0.4 of its atom's shortest bond.", "A label such as La1 counts that element's sites, in the structure's order.", "r²SCAN can give a metal moments that are too large, or that the real one lacks, and can choose the wrong order."], "caution": "Some of these results are doubtful; see the notes after them.", "structure": {"cell": {"a": 3.623, "c": 8.787}, "sites": [["La", "1a", 0, 0, 0], ["La", "1b", 0.5, 0.5, 0.3145], ["Sc", "1a", 0, 0, 0.5895], ["Ag", "1b", 0.5, 0.5, 0.751]], "relaxed_in": "r²SCAN", "starting_structure": "a calculated one from the Alexandria database"}, "values": {"magnetic_order": "antiferromagnetic", "kind_of_order_is_decided_in_this_method": true, "net_moment_μB_per_formula_unit": 0.0, "site_moments_μB": {"La1": [0.39, -0.39], "La2": [0.04, -0.04], "Sc": [0.36, -0.36]}, "list_of_orders": [{"order": "the ground state's order (spins opposed in none of the La1–Sc pairs at 3.56 Å, none of the La1–La1 pairs at 3.63 Å and all of the La1–Sc pairs at 5.19 Å)", "energy_meV_per_magnetic_atom": -9.5}, {"order": "spins opposed in all of the La1–Sc pairs at 3.56 Å, none of the La1–La1 pairs at 3.63 Å and all of the La1–Sc pairs at 5.19 Å", "energy_meV_per_magnetic_atom": 0}, {"order": "spins opposed in all of the La1–Sc pairs at 3.56 Å, half of the La1–La1 pairs at 3.63 Å and none of the La1–Sc pairs at 5.19 Å (0.2 μB on La and 0.2 μB on Sc)", "energy_meV_per_magnetic_atom": 26}]}, "ground_state": {"method": "r²SCAN", "program": "dft", "energy_above_hull_meV_per_atom": 38}, "notes_on_the_results": {"notes": ["By their coarse meshes of k-points, the list's energies can be several meV off.", "Spins are parallel out to 5.12 Å, and opposed in all of the La1–Sc pairs at 5.18 Å and in none at 6.27 Å. The spins form (001) layers 3.6 to 5.2 Å apart, two up and two down.", "This is the lowest state found from 12 collinear starts. The list's distances and energies, per magnetic atom, are from rougher runs with fewer k-points, on the structure relaxed from parallel spins. With the two compared states relaxed and with the full k-points, this state lies 11.0 meV per magnetic atom below the state that parallel spins led to. Some spins of a parallel start turned over by themselves, so there is no relaxed parallel state to compare with. The list leaves out further states, from +29 up. The atoms that count as magnetic here are half of the La and all of the Sc."]}}